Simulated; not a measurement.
{"formula": "K2S3", "space_group": "Cmc2_1", "property": "barrier to an ion's migration", "of": {"ion": "K", "charge": 1, "mechanism": "interstitial", "path": "the easiest that leads in all three directions"}, "method": {"name": "r²SCAN+rVV10 in a supercell, on paths from nudged elastic bands in the learned potential PET-MAD", "program": "The DFT code, with UPET 0.3.1 and ASE 3.30 for the paths", "known_error": "For insulators' own interstitials we have compared only four barriers with measurements, and plain r²SCAN was 0.2 to 0.4 eV too low for F in three fluorites, and 0.06 for Ag in AgBr."}, "notes": ["The barrier is the least energy, above the lowest form of one isolated interstitial, at which the hops that were found join into one network in three directions. The energy to make the interstitial, its binding to other defects, and zero-point motion are left out.", "The supercell has 80 atoms and repeats every 14.3 Å, with the crystal's lattice held. The interstitial is made by adding K⁺, against a uniform background charge, so no polaron goes with it.", "The potential's own figures, the hops' lengths and the size corrections come from structures that the learned potential PET-MAD relaxed and DFT didn't. The potential was trained on r²SCAN, and has no notion of charge.", "Each energy has its own size correction, for the strain between the defect and its periodic copies, which the potential finds in a cell of 320 atoms.", "An element's sites are numbered in the order in which the structure lists them.", "The search follows a limited number of forms and hops, and can miss a lower path.", "Fixed settings of the search for hops, unless a run says otherwise: BFGS relaxes the defect's forms to 0.015 eV/Å or for 150 steps, whichever comes first. Each hop is first relaxed halfway along, in up to 5 of the roomiest ways past the atoms in between. Only hops that may bear on a barrier, and a few more, get a band, by one of those ways. Another way gets one only if its middle lies below that band's top, so a lower way can be missed. A band starts with 5 to 9 images between its ends, and has springs of 1 eV/Å² and the improved tangent. FIRE moves it to 0.3 eV/Å or for 25 steps, and then, with its top image climbing and looser limits for the others, to 0.04 eV/Å or for 80 steps. A band that passes a resting place is split there. A top image that hasn't settled is then moved on its own, by BFGS. A hop is given up if its ends relax to other places, if over 0.12 eV/Å is left on its top image, or if an atom jumps over 2.2 Å between images. In a larger cell BFGS relaxes each form and saddle to 0.01 eV/Å or for 110 steps, with a saddle kept from moving along its unstable mode, or along its band if none is found. It counts as lost there if its fastest atom's distance to one of its 4 nearest neighbours changes by over 0.3 Å. Any band still running 120 minutes into the search is stopped, and so is any relaxation at 180 minutes.", "Fixed settings of the denser bands in PET-MAD: up to 12 hops that still have no saddle, and may decide the easiest path or the barrier that was asked for, get such bands from two starts, and keep the lower. Those have 7 to 35 images between their ends, whatever number the run has set, and springs of 5 eV/Å². FIRE moves them whole for up to 250 steps, and only then do their top images climb, by BFGS. They are given up 220 minutes into the search, and in this potential the search's other two limits on time are 180 minutes longer than usual.", "Fixed settings of DFT's correction of a hop: it takes up to 10 quasi-Newton steps, which start from the potential's force constants and move no atom over 0.2 Å. They end once the next is predicted to change the energy by under 0.02 eV, or 0.06 after the last that is allowed, and that change is added. A saddle whose first forces reach 0.15 eV/Å (rms) is also tested by a step off it, if any step is left.", "The remaining notes are on the crystal's structure and ground state.", "The gap in r²SCAN+rVV10 is typically 20 to 30% too narrow, by our tests."], "caution": "Some of these results are doubtful; see the notes after them.", "structure": {"cell": {"a": 7.263, "b": 9.904, "c": 7.325}, "sites": [["K", "4a", 0, 0.077, 0], ["K", "4a", 0, 0.395, 0.2266], ["S", "4a", 0, 0.2956, 0.6811], ["S", "8b", 0.2298, 0.341, 0.8424]], "relaxed_in": "r²SCAN+rVV10", "starting_structure": "a measured one from the Crystallography Open Database"}, "values": {"barrier_in_all_three_directions_eV": 0.77, "hops_calculated_in_DFT": [{"between": "form A and form B", "atoms_move_by_Å": [3.97, 1.13], "saddle_above_the_lowest_form_eV": 0.77}, {"between": "form C and form D", "atoms_move_by_Å": [3.88, 1.53], "saddle_above_the_lowest_form_eV": 0.77}], "neighbours_of_the_ion_that_moves_farthest": {"at_the_limiting_saddle": "5 S at 2.89 to 2.96 Å and 3 K at 3.34 to 3.84 Å", "nearest_other_atom_there": "K at 4.09 Å"}, "size_correction_in_the_barrier_eV": -0.04, "by_the_learned_potential_alone": {"barrier_in_all_three_directions_eV": 0.71, "energies_along_the_limiting_hop_without_size_correction_eV": [0.0, 0.24, 0.44, 0.58, 0.76, 0.64, 0.52, 0.39, 0.42, 0.46, 0.42, 0.37], "limiting_hop_bows_by_Å": 1.1}}, "ground_state": {"method": "r²SCAN+rVV10", "program": "dft", "energy_above_hull_meV_per_atom": 0, "magnetic_order": "none"}, "notes_on_the_results": {"notes": ["As the potential relaxes it, without DFT, the interstitial can rest in several forms. Form A is at (0.50, 0.12, 0.00), with 7 S at 2.86 to 3.29 Å and 2 K at 2.83 to 3.09 Å (1 atom of S has moved 1.3 Å). Form B, which is 0.39 eV higher, is a pair of K atoms 2.96 Å apart, in place of one on a site of K1. Form C, which is 0.35 eV higher, is at (0.50, 0.40, 0.17), with 5 S at 2.76 to 3.15 Å and 2 K at 2.84 to 3.02 Å. Form D, which is 0.40 eV higher, is a pair of K atoms 2.87 Å apart, in place of one on a site of K2.", "For the interstitial, DFT's energy is that of a structure which the potential relaxed and DFT didn't, since DFT's forces on it were already small. The path also needs 3 other kinds of hop, with lower saddles, which this calculation left to the potential.", "In the potential, and before any correction for the cell's size, the limiting hop has a resting place on the way, 0.37 eV below the saddle.", "On the potential's interstitial and saddle, r²SCAN+rVV10 found forces of 0.08 eV/Å (rms). Relaxing the saddle in r²SCAN+rVV10 moved atoms by up to 0.06 Å. That took 1 step for the saddle.", "Of 38 candidate hops, the potential has a finished band for 30. The search dropped 7 of the 38 beforehand, for lying over about 5 eV halfway or for sliding to another resting place. With no correction for the cell's size, it has the limiting hop's top at 0.76 eV. The lowest hops that this calculation left to the potential are one from form A to form A, in which 2 atoms move together, by 2.75 and 2.01 Å, with its top at 0.26 eV; one from form B to form D, in which 3 atoms move together, by 1.36, 1.14 and 1.13 Å, at 0.39 eV; one from form A to form D, in which 2 atoms move together, by 1.58 and 1.53 Å, at 0.40 eV. Those with no finished band include one from form A to form C, of 3.06 Å, whose roughly relaxed middle lies at 1.53 eV.", "The easiest path, which crosses the crystal along c, takes 0.25 eV, by a calculation that rests partly on structures which only the potential relaxed.", "To the potential this lattice is squeezed, with a mean pressure of 0.7 GPa, which can shift its own values.", "In the supercell the potential has 0.26 eV for the saddle that limits its own easiest path, and on the same structures, with no atom moved, a second potential, PET-OMat, has 0.22 eV.", "The remaining notes are on the crystal's structure and ground state.", "Learned potentials relaxed some other structures of this formula and put them higher, and DFT didn't calculate them, so one may still be lower."]}, "run_times": {"this_property": ["The learned potential PET-MAD, relaxations and nudged elastic bands for an interstitial's hops, then single points of the smaller cell in PET-OMat (81 atoms, at least 30 paths, minima and saddles relaxed again with 321 atoms): 55 min on 16 vCPUs (AMD EPYC).", "The learned potential PET-MAD, finite-difference Hessian to precondition DFT's steps, 3 runs (81 atoms): 48 to 98 s each on 4 vCPUs, summing to 3.5 min.", "r²SCAN+rVV10 single point, 5 runs (81 atoms, 1 k-point, charged cell): 11 to 13 s each on 16 vCPUs (AMD EPYC), summing to 59 s.", "Together these used 15 vCPU-hours."]}}